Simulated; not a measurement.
{"formula": "La2WO6", "space_group": "P2_12_12_1", "property": "electronic permittivity and Born charges", "method": {"name": "HSE06 perturbation theory, with the ions held, on the structure from r²SCAN", "program": "dft", "known_error": "In our tests of HSE06 on 19 crystals without moments, the electronic permittivity was typically 2% from the measured one, and at worst 35% too low."}, "notes": ["The indices and the reflectance, at normal incidence, hold well below the gap and above the vibrations, and the polarisability is by Clausius and Mossotti's relation. A single permittivity is a mean over directions, and the single index and the reflectance follow from the mean electronic permittivity. The principal indices are listed lowest first, and the birefringence is their spread.", "Tensors have x along a and y in the plane of a and b, and a Born tensor is that of the atom at its site's listed position, with a row for each direction of the field. An element's sites are numbered in the structure's order.", "The structure's stability wasn't tested in HSE06.", "The values leave out spin–orbit coupling.", "The remaining notes are on the crystal's structure and ground state.", "A crystal with this formula and space group has been made, but this one began from another, predicted structure, and needn't have the same arrangement of atoms.", "In a wide-gap oxide of Ti, V, Nb, Ta, Mo or W, the gap in r²SCAN is typically 0 to 15% below the measured edge of absorption, by our tests."], "values": {"electronic_permittivity": 4.11, "refractive_index": 2.03, "principal_refractive_indices": [2.016, 2.024, 2.045], "birefringence": 0.029, "reflectance_below_the_gap": 0.115, "electronic_polarisability_Å3_per_formula_unit": 16.3, "electronic_permittivity_tensor": [[4.18, 0, 0], [0, 4.06, 0], [0, 0, 4.1]], "born_charges_e": [{"site": "La1", "mean": 4.14, "tensor": [[4.11, 0.19, 0.11], [0.14, 4.05, -0.03], [0.37, -0.18, 4.24]]}, {"site": "La2", "mean": 4.46, "tensor": [[4.68, 0.05, -0.17], [0.29, 4.54, 0.16], [-0.28, 0.25, 4.17]]}, {"site": "W", "mean": 6.98, "tensor": [[7.16, -0.05, -0.37], [-0.04, 6.73, -0.35], [-0.05, -0.06, 7.05]]}, {"site": "O1", "mean": -2.72, "tensor": [[-2.56, 0.26, 1.01], [0.21, -3.44, -0.99], [0.9, -0.89, -2.16]]}, {"site": "O2", "mean": -2.51, "tensor": [[-2.5, 0.79, -1.24], [0.86, -1.69, 0.36], [-1.39, 0.36, -3.33]]}, {"site": "O3", "mean": -2.48, "tensor": [[-1.93, -0.95, -0.04], [-1.09, -2.57, 0.76], [-0.05, 0.74, -2.96]]}, {"site": "O4", "mean": -2.56, "tensor": [[-3.09, 1.33, -0.58], [1.27, -2.42, 0.46], [-0.4, 0.53, -2.19]]}, {"site": "O5", "mean": -2.65, "tensor": [[-3.12, -0.99, 0.51], [-1.06, -2.64, 0.5], [0.46, 0.57, -2.2]]}, {"site": "O6", "mean": -2.65, "tensor": [[-2.75, -0.2, -0.52], [-0.04, -2.56, -0.5], [-0.5, -0.45, -2.63]]}]}, "structure": {"cell": {"a": 5.473, "b": 9.418, "c": 10.378}, "sites": [["La", "4a", 0.0276, 0.1051, 0.4583], ["La", "4a", 0.0241, 0.2202, 0.8657], ["W", "4a", 0.0413, 0.4963, 0.3555], ["O", "4a", 0.0647, 0.8527, 0.0211], ["O", "4a", 0.1727, 0.9513, 0.2771], ["O", "4a", 0.1803, 0.6343, 0.2455], ["O", "4a", 0.2041, 0.6359, 0.8245], ["O", "4a", 0.2151, 0.1099, 0.0606], ["O", "4a", 0.2526, 0.5884, 0.4897]], "relaxed_in": "r²SCAN", "starting_structure": "a calculated one from the Alexandria database"}, "ground_state": {"method": "r²SCAN", "program": "dft", "energy_above_hull_meV_per_atom": 0, "magnetic_order": "none"}, "run_times": {"this_property": ["HSE06 single point (36 atoms, 4 k-points): 23 s on 16 vCPUs (AMD EPYC).", "HSE06 DFPT permittivity and Born charges with their ground state (36 atoms, 4 k-points, further k-points of its own for the field's response): 94 s on 16 vCPUs (AMD EPYC).", "Together these used 31 vCPU-minutes."]}}